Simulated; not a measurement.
{"formula": "Tl2CeI4Br2", "space_group": "C2/m", "property": "orbital make-up of the electronic states", "method": {"name": "r²SCAN+rVV10, with Löwdin's projections of the states", "program": "our DFT code", "known_error": "In our tests on 61 crystals, our DFT code and VASP agreed within 0.05 eV on a centre and 1 point on a share nine times in ten, but another choice of orbitals often changes a share by 10 to 60% of itself, and typically moves a centre by 0.1 eV, or by 0.3 for an early metal's d and 0.7 for a metal's p."}, "notes": ["Our DFT code projects the states on free atoms' orbitals, made orthogonal by Löwdin's method, and our own script averages over energy, so counts and shares are approximate.", "A shell's centre is the mean energy of the middle 80% of its filled states, over all its element's atoms, and its marks are the means around their 10% and 90% points. Its count includes its share of the bonds, so a formally empty shell has one too.", "Energies are from the valence-band top, and states are counted down to −12 eV, or −17 for Tl 6s, Tl 6p, Ce 5d, I 5p and Br 4p. A shell may have gaps between its marks, so its centre is a mean and needn't be a level. Weight in a distant band can pull a mark far out, and the centre too.", "The shares of the highest filled and the lowest empty state are means over any states that are degenerate with them. Those within 0.3 eV can differ, since a flatter band nearby can outweigh that state.", "The rest of the states lies in shells that aren't named, such as most elements' outer s, or in no orbital, as between the atoms. Most metals' empty p shells aren't projected on, so their neighbours' counts and shares take in part of that weight.", "The d shell of Ce is wide enough to take in part of the neighbours' states, so its weight in the filled states can be too high.", "These states are calculated without spin–orbit coupling, which would split Br 4p, Ce 4f, I 5p and Tl 6p.", "The remaining notes are on the crystal's structure and ground state.", "r²SCAN leaves the 4f electron of trivalent Ce at the Fermi level, which can make an insulator a metal. A partly filled 4f shell has several states in r²SCAN, and a calculation can end in one that is up to 0.1 eV per atom above the lowest.", "Without spin–orbit coupling, the gap in r²SCAN+rVV10 of a halide of Tl or Pb is typically about 10% too narrow."], "caution": "The crystal's structure or ground state is in some doubt; see the notes after the results.", "structure": {"cell": {"a": 13.557, "b": 8.111, "c": 8.154, "beta": 128.05}, "sites": [["Tl", "4i", 0.2401, 0, 0.7432], ["Ce", "2a", 0, 0, 0], ["I", "8j", 0.0504, 0.2577, 0.7936], ["Br", "4i", 0.2497, 0, 0.3414]], "relaxed_in": "r²SCAN+rVV10", "starting_structure": "a calculated one from the Alexandria database"}, "values": {"filled_shells": {"Tl 6s": {"electrons_per_atom": 2.0, "centre_eV": -3.95, "lower_mark_eV": -4.6, "upper_mark_eV": -0.8}, "Tl 6p": {"electrons_per_atom": 0.8, "centre_eV": null, "lower_mark_eV": null, "upper_mark_eV": -0.8}, "Ce 5d": {"electrons_per_atom": 2.1, "centre_eV": null, "lower_mark_eV": null, "upper_mark_eV": -1.0}, "Ce 4f": {"electrons_per_atom": 1.0, "centre_eV": -0.77, "lower_mark_eV": -1.7, "upper_mark_eV": -0.3}, "I 5p": {"electrons_per_atom": 5.2, "centre_eV": -1.23, "lower_mark_eV": -2.6, "upper_mark_eV": -0.4}, "Br 4p": {"electrons_per_atom": 5.3, "centre_eV": -1.78, "lower_mark_eV": -2.8, "upper_mark_eV": -0.7}}, "shares_within_0.3_eV_of_the_valence_band_top_percent": {"I 5p": 78, "Br 4p": 11, "Ce 4f": 5, "Tl 6s": 3, "Tl 6p": 1, "Ce 5d": 1, "the rest": 1}, "shares_within_0.3_eV_of_the_conduction_band_bottom_percent": {"Ce 4f": 96, "I 5p": 3, "Br 4p": 1}, "shares_of_the_highest_filled_state_percent": {"I 5p": 99, "Ce 5d": 1, "the rest": 1}, "shares_of_the_lowest_empty_state_percent": {"Ce 4f": 100}}, "ground_state": {"method": "r²SCAN+rVV10", "program": "our DFT code", "energy_above_hull_meV_per_atom": 68, "magnetic_order": "none"}, "notes_on_the_results": {"notes": ["Part of Tl 6p lies far down, among the s bands, which pull its lower mark down to −11.8 eV, and can pull its centre too, which comes out at −3.20 eV, so neither is given as a value.", "Part of Ce 5d lies far down, among the s bands, which pull its lower mark down to −11.5 eV, and can pull its centre too, which comes out at −2.90 eV, so neither is given as a value.", "The remaining notes are on the crystal's structure and ground state.", "The crystal's relaxation moved far from the starting structure.", "Its Ce comes out tetravalent, with no moment, which is doubtful in a compound without N, O, F or Cl: in our tests Ce was trivalent in all 30 such compounds that had a gap and a measured structure, though most of their formulas ask for that. So the real crystal, if it exists, may have moments on Ce, and then a narrower gap or none, whatever the method's usual error."]}, "run_times": {"this_property": ["Our DFT code, r²SCAN+rVV10 single point with density of states (9 atoms, 5×5×5 k-mesh, 10×10×10 k-mesh for the density of states): 97 s on 16 vCPUs (Intel Xeon)."]}}